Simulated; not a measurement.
{"formula": "NaSb(SO4)2", "space_group": "C2/m", "property": "Mössbauer parameters", "of": {"nucleus": "121Sb"}, "method": {"name": "r²SCAN", "program": "dft", "known_error": "In our tests its isomer shifts missed 16 measured ones by 0.5 mm/s on average, and its quadrupole couplings missed 83 measured ones of various elements, three of them Sb's, by 10% in the median."}, "notes": ["The parameters are for atoms at rest. Velocities are for the γ ray of 37.13 keV. The coupling is eQVzz, for the ground level's tabulated quadrupole moment Q of −543 mb (Stone, IAEA, INDC(NDS)-0833, 2021).", "The isomer shift is against InSb, from the density at the nucleus by a straight line that is fitted to the measured shifts of 16 sites. In our tests that line put InSb itself at +0.47 mm/s, and not at zero. How well it ranks similar crystals hasn't been tested.", "Spin–orbit coupling is left out, which can move the gradients at and beside Sb. In our tests it moved some heavy elements' by next to nothing, and Bi's in Bi₂Se₃ by over half.", "The remaining notes are on the crystal's structure and ground state.", "The gap in r²SCAN is typically 20 to 30% too narrow, by our tests.", "With spin–orbit coupling a gap in r²SCAN is usually too narrow, so it needn't be nearer the real one than the gap without."], "structure": {"cell": {"a": 8.294, "b": 5.401, "c": 7.469, "beta": 89.96}, "sites": [["Na", "2a", 0, 0, 0], ["Sb", "2c", 0, 0, 0.5], ["S", "4i", 0.3614, 0, 0.2605], ["O", "4i", 0.2619, 0, 0.1031], ["O", "4i", 0.2684, 0, 0.4323], ["O", "8j", 0.0323, 0.2748, 0.7363]], "relaxed_in": "r²SCAN", "starting_structure": "a calculated one, made by putting other elements into a structure from the Materials Project or the Crystallography Open Database and relaxing it with the learned potential PET-OMat"}, "values": {"sites": {"Sb": {"isomer_shift_mm_per_s": -12.92, "quadrupole_coupling_mm_per_s": -1.07, "Vzz_1e21_V_per_m2": 2.44, "asymmetry": 0.28, "Vzz_axis": "at 43° to its shortest bond (to O)"}}}, "ground_state": {"method": "r²SCAN", "program": "dft", "energy_above_hull_meV_per_atom": 33, "magnetic_order": "none"}, "notes_on_the_results": {"notes": ["By Löwdin's projections, Sb's valence shell holds 1.94 s and 1.42 p electrons, of which the p orbital along the axis of Vzz holds 0.46 electrons, and the two across it 0.48 each on average. These counts move charge from anions to cations, so they compare only between sites with like neighbours, and to about 0.03 electron. In our tests an imbalance of under 0.2 electron followed the gradient poorly. In a few test crystals an s electron was worth about −19 mm/s of shift, and a p electron +1."]}, "run_times": {"this_property": ["r²SCAN single point with electric field gradients (12 atoms, 240 k-points): 23 s on 4 vCPUs (Intel Xeon).", "r²SCAN single point (12 atoms, 240 k-points): 34 s on 4 vCPUs (Intel Xeon).", "Together these used 3.8 vCPU-minutes."]}}